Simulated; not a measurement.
{"property": "how strain changes a hop's barrier", "host": "monoclinic ZrO2", "formula": "ZrO2", "defect": "Nb on a site of Zr paired with a vacancy of Zr", "symbol": "Nb_Zr–v_Zr", "method": "Plane-wave PAW DFT, in a supercell of 144 sites with one k-point away from Γ, Gaussian smearing of 0.01 eV and no symmetry, at 0 K and without vibrations, dispersion or spin–orbit coupling. The starts are the lowest form and the highest saddle of the lowest path for long-range travel that a search with elastic bands had found in r²SCAN, without strain and with an older build. That path keeps the vacancy within 5.2 Å of the guest. r²SCAN relaxed the atoms to 0.005 eV/Å without strain, and to 0.01 at each strain of the series. The saddle, to twice those forces, came from a minimum-mode search that tested its curvature and order once but not its ends, and was mostly followed by relaxations across that mode and our own Newton steps along it. HSE06 and PBEsol each moved the atoms again, without strain. Each method has its own lattice and elastic constants, and its cutoff's middle is 570 eV in r²SCAN, 510 eV in HSE06 and 510 eV in PBEsol. Each relaxed cell was searched for lower electronic states. A strained one starts from the unstrained structure and magnetic order, so another form may come lower under strain. Dipoles come from the stress less the perfect supercell's, averaged over the defect's own symmetry. Charged formation energies have Kumagai and Oba's correction, with r²SCAN's static permittivity and its slope in the strain. Their dipoles take the band edge's own slope, in place of the program's estimated offset. A barrier is a plain difference of energies.", "known_error": "This kind missed its check against measurements. The main methods missed five measured migration volumes, all small, by 93% of their mean size on average. Only one was in a host with a gap, germanium, where r²SCAN has the right sign but over twice the size. No saddle's anisotropy was checked. A migration volume can depend on the supercell's size, mostly in oxides and Ge. In r²SCAN a larger supercell changed 13 of 77 migration volumes by over 10% and 0.5 Å³, with a median of 19% among those. Ten of them were among the 32 in oxides, and two among the five in Ge.", "definitions": "Strain and stress are positive in tension. The conventional cell's a lies along x and its b in the plane of x and y, and tensors are listed as xx, yy, zz, yz, xz and xy. The elastic dipole is minus the formation energy's slope in the strain, with the atoms' chemical potentials fixed. The relaxation volume is that energy's slope in the pressure, where 1 Å³ is 6.24 meV/GPa. It's the crystal's change of volume at a fixed number of sites. An atom's listed neighbours are only its nearest, and may leave out bonds that are over about a tenth longer. So these volumes and the series leave out the new site that a vacancy's atom may take elsewhere, which its formation volume and enthalpy would include. A charged defect's values depend on where its electrons go, and have the Fermi level tied to the valence band's top unless they name the conduction band. Where a strain splits either edge, dipoles and slopes take its mean. The barrier is the saddle's energy over the lowest form's, which needn't lie beside it, and leaves out the defect's formation. The migration dipole is the saddle's less the mean over the lowest form's orientations, and a positive migration volume means that pressure raises the barrier. Under biaxial strain the crystal is a film on the named plane with a free face, and under uniaxial stress a bar along the named direction with free sides, both by linear elasticity.", "notes": ["Another form lay within 0.15 eV of the lowest, and could fall below it under strain.", "Another path's top lay within 0.15 eV of this saddle, and could come lower under strain.", "This charge needn't be the stable one at a given Fermi level.", "Without strain, one such path runs only along one line, or any equivalent one, and the search found none as low that spreads further.", "At a biaxial strain of -2% in r²SCAN, the saddle may have changed its form, as an atom moved 0.31 Å."], "host_crystal": {"space_group": "P2_1/c", "a_b_c_Å": {"r²SCAN": [5.153, 5.225, 5.33], "HSE06": [5.15, 5.197, 5.323], "PBEsol": [5.128, 5.211, 5.296]}, "β_in_r²SCAN_degrees": 99.4, "volume_per_atom_Å3": {"r²SCAN": 11.8, "HSE06": 11.71, "PBEsol": 11.63}, "bulk_modulus_GPa": {"r²SCAN": 176, "HSE06": 203, "PBEsol": 170}, "elastic_constants_in_r²SCAN_GPa": {"C11": 320, "C12": 175, "C13": 88, "C15": 48, "C22": 399, "C23": 166, "C25": -6, "C33": 248, "C35": 9, "C44": 86, "C46": -10, "C55": 89, "C66": 130}, "band_gap_eV": {"r²SCAN": 4.15, "HSE06": 5.3, "PBEsol": 3.59}, "gap_under_pressure_meV_per_GPa": {"r²SCAN": 0.8, "HSE06": -3.6, "PBEsol": 6.0}}, "lowest_form": {"charge": -3, "net_spin_μB": 0, "structure_in_r²SCAN": {"point_group_within_0.1_Å": "1", "in_words": "One Nb has 3 O at 1.81 to 1.96 Å and 4 O at 2.27 to 2.40 Å, and lies 0.23 Å from a site of Zr, which in the perfect crystal has 7 neighbours at a mean 2.16 Å. A site of Zr, which in the perfect crystal has 7 neighbours at a mean 2.16 Å, is empty, with 2 O at 2.15 to 2.19 Å and 5 O at 2.35 to 2.50 Å from its middle.", "nearest_atoms_Å": ["Nb -1.14 0.23 -1.04", "O 0.30 -0.87 -1.13", "O -0.73 0.83 0.67", "O -0.17 1.73 -1.83", "O -0.01 -1.90 1.74", "O -2.41 -1.32 0.03", "O -2.00 -1.25 -2.55", "O -3.00 1.34 -0.19", "O 1.89 1.37 2.60", "O -2.44 1.25 -2.77", "O 2.86 -1.46 -0.11", "O 2.36 1.46 -0.23", "O 2.45 -1.40 2.83"]}, "Bader_charges_and_volumes_in_r²SCAN": "Nb +2.81 e and 9.5 Å³; the perfect host's O -1.34 e and 12.7 Å³; the perfect host's Zr +2.69 e and 10.0 Å³", "elastic_dipole_eV": {"r²SCAN": [12.5, 0.0, -2.4, -0.2, -1.6, -0.5], "HSE06": [12.1, 1.3, -5.6, -0.2, -1.6, -0.5], "PBEsol": [13.5, -0.7, 0.3, -0.2, -1.9, -0.2]}, "relaxation_volume_Å3": {"r²SCAN": 4.1, "HSE06": 2.2, "PBEsol": 6.2}, "relaxation_volume_with_the_Fermi_level_at_the_conduction_band_Å3": {"r²SCAN": 3.7, "HSE06": 3.9, "PBEsol": 3.4}}, "saddle": {"charge": -3, "net_spin_μB": 0, "structure_in_r²SCAN": {"point_group_within_0.1_Å": "1", "in_words": "One Nb lies between the sites, with 3 O at 1.79 to 1.91 Å, 1 O at 2.10 Å and 2 O at 2.50 to 2.52 Å. One O lies between the sites, with 1 Nb at 2.10 Å, 1 Zr at 2.13 Å, 2 O at 2.42 to 2.47 Å and 1 Zr at 2.44 Å. A site of Zr, which in the perfect crystal has 7 neighbours at a mean 2.16 Å, is empty, with 1 O at 1.96 Å and 6 O at 2.15 to 2.42 Å from its middle. A site of Zr, which in the perfect crystal has 7 neighbours at a mean 2.16 Å, is empty, with 1 O at 1.92 Å, 1 O at 2.22 Å, 3 O at 2.43 to 2.44 Å and 1 O at 2.69 Å from its middle. A site of O, which in the perfect crystal has 4 neighbours at a mean 2.21 Å, is empty, with 3 Zr at 2.24 to 2.39 Å from its middle. The host's other largest moves are O by 0.46 Å and O by 0.36 Å.", "nearest_atoms_Å": ["Nb 0.42 -1.02 -0.46", "O -0.17 0.98 -0.30", "O 1.15 -1.23 1.17", "O -1.46 -1.06 -0.26", "O 1.68 -0.32 -1.72", "O 2.12 -2.85 -0.67", "Zr -1.84 0.65 -1.58", "O 1.90 1.34 1.89", "Zr -2.29 2.86 1.25", "Zr 0.50 3.20 -1.07", "O -0.31 -3.48 -2.53", "O -0.65 -0.79 -2.72", "O -0.71 -3.52 0.26", "O -1.77 -1.02 2.71", "O -1.22 1.95 2.82", "O 0.67 -0.36 3.87", "O -0.23 1.89 -2.60"]}, "Bader_charges_and_volumes_in_r²SCAN": "Nb +2.75 e and 10.4 Å³; O -1.25 e and 14.6 Å³", "elastic_dipole_eV": {"r²SCAN": [19.0, -1.8, 4.5, -5.4, -0.8, 7.7], "HSE06": [19.6, 0.1, 3.2, -5.5, -1.0, 7.9], "PBEsol": [19.6, -2.3, 6.8, -4.9, -1.1, 7.5]}, "relaxation_volume_Å3": {"r²SCAN": 9.9, "HSE06": 7.6, "PBEsol": 11.7}, "relaxation_volume_with_the_Fermi_level_at_the_conduction_band_Å3": {"r²SCAN": 9.5, "HSE06": 9.3, "PBEsol": 8.8}}, "hop": {"largest_moves_between_its_ends": "Nb by (0.1, 1.9, 1.4) Å", "barrier_eV": {"r²SCAN": 3.12, "HSE06": 3.17, "PBEsol": 3.02}, "migration_dipole_eV": {"r²SCAN": [6.6, -1.7, 6.9, -5.4, 0.9, 7.7], "HSE06": [7.5, -1.2, 8.8, -5.5, 0.6, 7.9], "PBEsol": [6.1, -1.6, 6.6, -4.9, 0.9, 7.5]}, "migration_volume_Å3": {"r²SCAN": 5.8, "HSE06": 5.5, "PBEsol": 5.5}, "slopes_of_the_barrier": {"meV_per_%_of_biaxial_strain": {"(0 0 1)": {"r²SCAN": 25, "HSE06": 24, "PBEsol": 21}}, "meV_per_%_of_strain_under_uniaxial_stress": {"[1 0 0]": {"r²SCAN": -65, "HSE06": -65, "PBEsol": -58}}}, "classical_rates_with_an_assumed_prefactor_of_1e13_per_s": {"at_400_°C": {"log10_of_hops_per_s": {"r²SCAN": -10.4, "HSE06": -10.7, "PBEsol": -9.6}, "factor_at_1_GPa_of_pressure": {"r²SCAN": 0.53, "HSE06": 0.56, "PBEsol": 0.55}, "range_of_the_methods_in_decades": 1.1}}}, "agreement_of_the_methods": "Each of the defect's volumes and slopes has 3 methods. Of the 7 that aren't close to zero, they agree on every sign, and their range is a median 13% of the largest size.", "series_in_r²SCAN": {"hydrostatic_pressure": {"volume_change_%": [-1.5, 0.0, 1.5], "pressure_GPa": [2.44, 0.0, -2.84], "lowest_form": {"mean_distance_from_Nb_to_its_3_nearest_O_Å": [1.879, 1.876, 1.874], "mean_distance_from_an_empty_site_of_Zr_to_its_neighbours_Å": [2.335, 2.353, 2.373]}, "saddle": {"mean_distance_from_Nb_to_its_3_nearest_O_Å": [1.865, 1.866, 1.865], "mean_distance_from_an_empty_site_of_Zr_to_its_neighbours_less_any_that_has_left_its_site_Å": [2.288, 2.298, 2.311]}, "barrier_eV": [3.204, 3.119, 3.008]}, "biaxial_strain_on_(0 0 1)": {"strain_%": [-2.0, -1.0, 0.0, 1.0, 2.0], "stress_GPa": [-7.99, -4.03, 0.0, 3.92, 7.67], "volume_change_per_unit_strain": 0.99, "lowest_form": {"mean_distance_from_Nb_to_its_3_nearest_O_Å": [1.863, 1.871, 1.876, 1.88, 1.884], "mean_distance_from_an_empty_site_of_Zr_to_its_neighbours_Å": [2.306, 2.331, 2.353, 2.374, 2.395]}, "saddle": {"mean_distance_from_Nb_to_its_3_nearest_O_Å": [1.846, 1.858, 1.866, 1.861, 1.855], "mean_distance_from_an_empty_site_of_Zr_to_its_neighbours_less_any_that_has_left_its_site_Å": [2.285, 2.295, 2.298, 2.307, 2.321]}, "barrier_eV": [3.15, 3.119, 3.119, 3.147, 3.158]}, "uniaxial_stress_along_[1 0 0]": {"strain_%": [-1.0, 0.0, 1.0], "stress_GPa": [-2.08, 0.0, 2.22], "volume_change_per_unit_strain": 0.52, "lowest_form": {"mean_distance_from_Nb_to_its_3_nearest_O_Å": [1.877, 1.876, 1.875], "mean_distance_from_an_empty_site_of_Zr_to_its_neighbours_Å": [2.349, 2.353, 2.358]}, "saddle": {"mean_distance_from_Nb_to_its_3_nearest_O_Å": [1.864, 1.866, 1.867], "mean_distance_from_an_empty_site_of_Zr_to_its_neighbours_less_any_that_has_left_its_site_Å": [2.296, 2.298, 2.3]}, "barrier_eV": [3.18, 3.119, 3.048]}}, "run_times": ["r²SCAN relaxation and search for lower states of the perfect supercell, in the DFT code (144 atoms): 147 s on 8 vCPUs (AMD EPYC).", "r²SCAN relaxation and search for lower states, in the DFT code (143 atoms): 323 s on 8 vCPUs (Intel Xeon).", "r²SCAN relaxations and searches for lower states under strain of the perfect supercell, in the DFT code, 3 runs (144 atoms): 333 to 593 s each on 8 vCPUs (AMD EPYC).", "r²SCAN relaxations and searches for lower states under strain, in the DFT code (143 atoms): 2,924 s on 8 vCPUs (Intel Xeon).", "r²SCAN saddle search and search for lower states, in the DFT code (143 atoms): 917 s on 8 vCPUs (Intel Xeon).", "r²SCAN saddle searches and searches for lower states under strain, in the DFT code (143 atoms): 5,116 s on 8 vCPUs (Intel Xeon).", "HSE06 relaxation and search for lower states of the perfect supercell, in the DFT code (144 atoms): 37 s on one H200.", "HSE06 relaxation and search for lower states, in the DFT code (143 atoms): 41 s on one H100.", "HSE06 saddle search and search for lower states, in the DFT code (143 atoms): 128 s on one H100.", "PBEsol relaxation and search for lower states of the perfect supercell, in the DFT code (144 atoms): 89 s on 8 vCPUs (AMD EPYC).", "PBEsol relaxation and search for lower states, in the DFT code (143 atoms): 115 s on 8 vCPUs (AMD EPYC 9755).", "PBEsol saddle search and search for lower states, in the DFT code (143 atoms): 206 s on 8 vCPUs (Intel Xeon)."]}